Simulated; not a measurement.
{"material": "amorphous Hf₀.₇Ta₀.₃O₂.₁₅ on monolayer MoSe₂", "family": "amorphous insulators on monolayer channels", "design": {"channel": "MoSe2", "host": "Hf", "guest": "Ta", "share": 0.3, "nitrogen": 0}, "what": "one periodic stack of amorphous Hf₀.₇Ta₀.₃O₂.₁₅ and monolayer MoSe₂, with two interfaces", "formula": "Hf28Mo12Ta12H8O90Se24", "method": "A stack is periodic, with one perfect trigonal prismatic sheet of 12 formula units between the two faces of a film of the insulator. The film was melted and quenched alone by the learned potential PET-MAD, with every mass set to 25 u, and four hydrogens on each face, which extra anions balance (two H₂O in an oxide). Restraints kept it within 21 Å, the anions apart, and each hydrogen on an anion near its face. That potential, with D3's dispersion, laid the sheet on the film and set the stack's height. Then r²SCAN+rVV10 relaxed its atoms for up to about eight steps at Γ, and r²SCAN at one other k-point lined up the sheet and the film's middle by the potentials at their atoms. The insulator's edges are medians over 6 cells of the glass alone, which PET-MAD quenched and r²SCAN relaxed. They are from PBE0 with 1/ε∞ of exact exchange, in one snapshot of PET-MAD's zero-point and 300 K vibrations. The sheet is cut from the 2H crystal, as r²SCAN+rVV10 relaxes that. Its edges are the free sheet's in HSE06, each moved as spin–orbit coupling moves r²SCAN's. The code is our DFT code, but for the crystal, the spin–orbit shifts and the glass's ε∞, which are VASP's.", "check_against_measurements": {"summary": "This method failed its check, against 20 barriers for holes by photoemission on MoS₂ and WS₂ of one or more layers. A change of insulator was 1.31 eV off (root mean square), where 0.5 was allowed and predicting no change gives 1.28. The values were 1.0 eV off, and the worst, one each of TiO₂ and ZnO, 2.5 eV. Three changes of channel on silica were 0.95 eV off, against 0.57. Six conduction edges by internal photoemission were from 0.4 eV too low to 1.4 eV too high. These figures are from before hydrogen was tethered to the anions in the melt. The channel's gap, which the barrier for electrons subtracts, is unchecked, as are the density, the permittivity and the bonds.", "properties": {}}, "caveats": ["The barriers rest on the dipoles of the film's faces, which the potential and the assumed amount of hydrogen set, and the standard errors leave that out. The potential feels no long-range field, and nothing keeps a film unpolarised. So a stack's barriers are for the film's middle, between faces whose own can differ by 2 eV. An insulator that is grown on a sheet may meet it quite differently, and its screening of the sheet's gap isn't included.", "A stack has a gap if r²SCAN gives it over 0.3 eV at its one k-point. The others are averaged in, and the mean is unsound if they are the majority.", "By our own rule, a cell is partly crystallised if its cations' strongest Bragg peak is over half a perfect crystal's. Glassy ones have 0.15 to 0.4 of it, and some lie between.", "The hybrid's gaps of these glasses can miss those of real films by about 2 eV either way. Silica's is 9.9 eV against a measured 8.9 (Afanas'ev and Stesmans, 2000).", "The quick quench leaves defects in some films, such as molecules of water, or silicon with under four anions."], "this_stack": {"electron_barrier_ev": 0.884, "hole_barrier_ev": 3.069, "r2scan_gap_at_one_k_point_ev": 1.996}, "mean_of_all_stacks": {"electron_barrier_ev": 1.272, "hole_barrier_ev": 2.693, "percent_with_a_gap": 100.0}, "partly_crystallised": false, "strongest_bragg_peak_of_the_cations": 0.263, "closest_pair_across_without_hydrogen": {"atoms": "Se–O", "angstrom": 2.97}, "hydrogens_on_no_anion": 0, "oxygens_with_two_or_more_hydrogens": 0, "quench_ps": 14.4, "structure_from_learned_potential": {"lattice_angstrom": [[11.46, 0.0, 0.0], [-5.73, 9.924, 0.0], [0.0, 0.0, 25.346]], "sites_fractional": [["Mo", 0.173, 0.6935, 0.071], ["Se", 0.8413, 0.3597, 0.0049], ["Se", 0.8381, 0.3587, 0.1358], ["Mo", 0.3398, 0.0262, 0.0699], ["Se", 0.0066, 0.6919, 0.005], ["Se", 0.0054, 0.6933, 0.1355], ["Mo", 0.173, 0.1924, 0.0708], ["Se", 0.8399, 0.8595, 0.0038], ["Se", 0.8409, 0.8591, 0.134], ["Mo", 0.3396, 0.5269, 0.0712], ["Se", 0.0074, 0.1944, 0.0055], ["Se", 0.0047, 0.1909, 0.1359], ["Mo", 0.5065, 0.8599, 0.0697], ["Se", 0.1729, 0.5268, 0.0066], ["Se", 0.1728, 0.527, 0.1367], ["Mo", 0.5076, 0.3595, 0.0707], ["Se", 0.1738, 0.0276, 0.0044], ["Se", 0.1724, 0.0248, 0.1352], ["Mo", 0.674, 0.6927, 0.0695], ["Se", 0.3402, 0.3613, 0.007], ["Se", 0.3402, 0.3595, 0.1363], ["Mo", 0.8395, 0.0255, 0.0696], ["Se", 0.5052, 0.6918, 0.0047], ["Se", 0.508, 0.6941, 0.1346], ["Mo", 0.6735, 0.1932, 0.0696], ["Se", 0.3389, 0.8589, 0.0047], ["Se", 0.3411, 0.8609, 0.1356], ["Mo", 0.8399, 0.5256, 0.0702], ["Se", 0.5062, 0.193, 0.0047], ["Se", 0.5071, 0.1921, 0.1354], ["Mo", 0.007, 0.8595, 0.0692], ["Se", 0.6731, 0.5249, 0.0047], ["Se", 0.6743, 0.5273, 0.1355], ["Mo", 0.006, 0.3596, 0.0712], ["Se", 0.673, 0.026, 0.0041], ["Se", 0.6732, 0.0267, 0.1343], ["O", 0.8575, 0.1458, 0.65], ["O", 0.4694, 0.7781, 0.6324], ["O", 0.6911, 0.8655, 0.2292], ["O", 0.271, 0.552, 0.6957], ["O", 0.7903, 0.1465, 0.7676], ["Hf", 0.5233, 0.9582, 0.5714], ["Hf", 0.6361, 0.1972, 0.3196], ["O", 0.962, 0.8036, 0.7063], ["Ta", 0.2789, 0.6877, 0.6567], ["Ta", 0.4116, 0.3997, 0.7402], ["Hf", 0.2304, 0.4461, 0.3896], ["O", 0.2117, 0.7369, 0.4325], ["O", 0.5733, 0.1588, 0.8449], ["O", 0.3793, 0.9912, 0.7829], ["O", 0.1235, 0.9032, 0.4567], ["O", 0.2861, 0.9609, 0.881], ["O", 0.5775, 0.1238, 0.5207], ["O", 0.0016, 0.0764, 0.7377], ["Hf", 0.0958, 0.9652, 0.7596], ["Hf", 0.0719, 0.6357, 0.3521], ["O", 0.018, 0.2937, 0.4046], ["Hf", 0.4075, 0.7461, 0.3327], ["O", 0.0997, 0.2622, 0.609], ["O", 0.5714, 0.3736, 0.5797], ["Hf", 0.7414, 0.4468, 0.4091], ["O", 0.0778, 0.285, 0.8057], ["Ta", 0.4516, 0.709, 0.8001], ["O", 0.7523, 0.388, 0.3357], ["O", 0.9502, 0.5127, 0.411], ["O", 0.2113, 0.1049, 0.5254], ["O", 0.0581, 0.2571, 0.5047], ["O", 0.4801, 0.2392, 0.3037], ["O", 0.1895, 0.1005, 0.817], ["O", 0.009, 0.3324, 0.7069], ["O", 0.3611, 0.3632, 0.5065], ["O", 0.9868, 0.0184, 0.639], ["O", 0.1522, 0.6604, 0.8897], ["O", 0.2157, 0.418, 0.9008], ["O", 0.7235, 0.1366, 0.3786], ["O", 0.2632, 0.6555, 0.792], ["O", 0.1679, 0.8008, 0.5425], ["Ta", 0.9464, 0.8373, 0.4227], ["Hf", 0.3907, 0.0229, 0.6963], ["O", 0.0706, 0.6328, 0.6667], ["O", 0.0097, 0.5077, 0.7766], ["Hf", 0.8792, 0.0911, 0.4022], ["O", 0.4515, 0.9766, 0.4247], ["Ta", 0.7327, 0.7308, 0.766], ["O", 0.7989, 0.6567, 0.4018], ["O", 0.7703, 0.3111, 0.461], ["O", 0.4013, 0.6688, 0.2631], ["O", 0.5392, 0.8408, 0.7518], ["Ta", 0.6193, 0.1122, 0.4442], ["O", 0.7118, 0.9896, 0.5648], ["O", 0.4385, 0.3023, 0.7896], ["Ta", 0.0556, 0.2057, 0.6784], ["Hf", 0.076, 0.9092, 0.5329], ["O", 0.2349, 0.0487, 0.7055], ["O", 0.2747, 0.2997, 0.4159], ["Ta", 0.6762, 0.4254, 0.6485], ["O", 0.5636, 0.2409, 0.4033], ["O", 0.7904, 0.6093, 0.7712], ["O", 0.4917, 0.5504, 0.5894], ["O", 0.7294, 0.1507, 0.2678], ["Ta", 0.8827, 0.8354, 0.6458], ["O", 0.2364, 0.307, 0.7102], ["O", 0.5243, 0.9476, 0.3165], ["Hf", 0.7128, 0.3273, 0.5426], ["Hf", 0.9831, 0.3893, 0.4717], ["O", 0.9819, 0.7861, 0.5984], ["O", 0.7178, 0.9955, 0.8445], ["O", 0.8722, 0.029, 0.3322], ["Hf", 0.906, 0.0844, 0.8081], ["O", 0.6893, 0.26, 0.6268], ["O", 0.7312, 0.0335, 0.4645], ["Hf", 0.7863, 0.2393, 0.6965], ["O", 0.7408, 0.8214, 0.6964], ["O", 0.42, 0.0026, 0.6206], ["O", 0.5604, 0.4658, 0.3884], ["O", 0.3238, 0.3715, 0.3271], ["Hf", 0.6158, 0.6688, 0.4005], ["O", 0.6124, 0.7826, 0.3403], ["Ta", 0.4197, 0.28, 0.3645], ["Hf", 0.9616, 0.6206, 0.7373], ["O", 0.1957, 0.5572, 0.3395], ["Hf", 0.3885, 0.1305, 0.8412], ["Hf", 0.7485, 0.8648, 0.5139], ["O", 0.831, 0.4965, 0.5883], ["O", 0.514, 0.359, 0.6871], ["O", 0.6627, 0.445, 0.4903], ["O", 0.3012, 0.826, 0.7009], ["O", 0.4152, 0.6174, 0.3946], ["O", 0.3463, 0.2478, 0.8954], ["O", 0.2093, 0.6245, 0.5877], ["O", 0.8055, 0.431, 0.7018], ["Hf", 0.5777, 0.6834, 0.6463], ["O", 0.6074, 0.6908, 0.821], ["Hf", 0.239, 0.6834, 0.5017], ["O", 0.8936, 0.7845, 0.4955], ["Hf", 0.2435, 0.8041, 0.8367], ["O", 0.1948, 0.5043, 0.4612], ["O", 0.9763, 0.5858, 0.2863], ["O", 0.4497, 0.8363, 0.8467], ["Hf", 0.7018, 0.9694, 0.2917], ["Hf", 0.9177, 0.152, 0.572], ["O", 0.0328, 0.0566, 0.432], ["O", 0.5886, 0.1203, 0.7208], ["O", 0.9903, 0.1089, 0.8797], ["O", 0.3494, 0.4935, 0.79], ["Hf", 0.2592, 0.9143, 0.3979], ["O", 0.0484, 0.8087, 0.3686], ["O", 0.8753, 0.886, 0.7976], ["Ta", 0.1775, 0.2068, 0.4779], ["O", 0.0278, 0.5493, 0.5162], ["O", 0.7336, 0.7863, 0.592], ["O", 0.9359, 0.0003, 0.5348], ["O", 0.6026, 0.6571, 0.4867], ["O", 0.5425, 0.5938, 0.7215], ["Hf", 0.1724, 0.2485, 0.8657], ["O", 0.2987, 0.1026, 0.3831], ["O", 0.7853, 0.8662, 0.4263], ["O", 0.0934, 0.7905, 0.7866], ["O", 0.263, 0.8082, 0.335], ["Hf", 0.1494, 0.458, 0.7637], ["Ta", 0.5307, 0.4815, 0.5279], ["O", 0.8737, 0.2884, 0.5429], ["Hf", 0.0264, 0.6322, 0.5882], ["Hf", 0.5869, 0.0335, 0.7965], ["O", 0.7312, 0.6101, 0.6534], ["O", 0.4312, 0.8153, 0.5206], ["H", 0.3529, 0.4116, 0.2927], ["H", 0.3162, 0.6251, 0.2449], ["H", 0.8862, 0.508, 0.2867], ["H", 0.6161, 0.7747, 0.2275], ["H", 0.4127, 0.3253, 0.9145], ["H", 0.1899, 0.4863, 0.8994], ["H", 0.6932, 0.9422, 0.8761], ["H", 0.1172, 0.6713, 0.9227]]}, "structure_after_r2scan": {"lattice_angstrom": [[11.46, 0.0, 0.0], [-5.73, 9.924, 0.0], [0.0, 0.0, 25.346]], "sites_fractional": [["Mo", 0.2081, 0.7183, 0.0719], ["Se", 0.8751, 0.3843, 0.0056], ["Se", 0.8731, 0.3827, 0.1373], ["Mo", 0.3739, 0.0503, 0.0712], ["Se", 0.0406, 0.717, 0.0065], ["Se", 0.0405, 0.7178, 0.1371], ["Mo", 0.2074, 0.2167, 0.0717], ["Se", 0.8743, 0.8838, 0.0049], ["Se", 0.8744, 0.8838, 0.1364], ["Mo", 0.3731, 0.5502, 0.071], ["Se", 0.0416, 0.2179, 0.0061], ["Se", 0.0397, 0.2159, 0.137], ["Mo", 0.5405, 0.8843, 0.0705], ["Se", 0.2067, 0.5516, 0.0066], ["Se", 0.2075, 0.5509, 0.1374], ["Mo", 0.5416, 0.384, 0.0718], ["Se", 0.2072, 0.0505, 0.0056], ["Se", 0.2072, 0.05, 0.1371], ["Mo", 0.7082, 0.7172, 0.0707], ["Se", 0.375, 0.3845, 0.0069], ["Se", 0.3742, 0.3841, 0.1371], ["Mo", 0.8738, 0.0498, 0.0708], ["Se", 0.5404, 0.7168, 0.005], ["Se", 0.5394, 0.7161, 0.1348], ["Mo", 0.7078, 0.2172, 0.0708], ["Se", 0.3732, 0.8838, 0.0053], ["Se", 0.3756, 0.8849, 0.1371], ["Mo", 0.874, 0.5498, 0.0717], ["Se", 0.5404, 0.2172, 0.0056], ["Se", 0.5415, 0.2167, 0.1369], ["Mo", 0.0407, 0.8844, 0.071], ["Se", 0.7079, 0.5497, 0.0058], ["Se", 0.7081, 0.5514, 0.1372], ["Mo", 0.0405, 0.3839, 0.0718], ["Se", 0.7076, 0.0506, 0.0048], ["Se", 0.7073, 0.0504, 0.136], ["O", 0.8489, 0.1412, 0.6494], ["O", 0.4617, 0.7742, 0.6316], ["O", 0.6932, 0.8581, 0.2309], ["O", 0.263, 0.5479, 0.6945], ["O", 0.7815, 0.1419, 0.7673], ["Hf", 0.5135, 0.9506, 0.5719], ["Hf", 0.6225, 0.1806, 0.3183], ["O", 0.9522, 0.7974, 0.7053], ["Ta", 0.2706, 0.6852, 0.6567], ["Ta", 0.402, 0.3923, 0.7392], ["Hf", 0.2209, 0.4383, 0.3883], ["O", 0.2038, 0.7304, 0.4322], ["O", 0.5632, 0.1533, 0.845], ["O", 0.3714, 0.986, 0.7827], ["O", 0.1129, 0.8945, 0.4559], ["O", 0.2747, 0.9536, 0.8801], ["O", 0.5692, 0.1172, 0.5211], ["O", 0.993, 0.0712, 0.7364], ["Hf", 0.0845, 0.9594, 0.7595], ["Hf", 0.0634, 0.6297, 0.352], ["O", 0.0099, 0.2869, 0.4036], ["Hf", 0.3979, 0.741, 0.3333], ["O", 0.0911, 0.2548, 0.6075], ["O", 0.5637, 0.3678, 0.5797], ["Hf", 0.7313, 0.439, 0.4085], ["O", 0.0707, 0.278, 0.8038], ["Ta", 0.4447, 0.7048, 0.8023], ["O", 0.7358, 0.3735, 0.3367], ["O", 0.9417, 0.5058, 0.4102], ["O", 0.2035, 0.098, 0.5237], ["O", 0.0464, 0.2483, 0.5034], ["O", 0.4664, 0.2248, 0.3047], ["O", 0.1785, 0.0941, 0.8166], ["O", 0.0012, 0.3281, 0.7062], ["O", 0.3517, 0.357, 0.5069], ["O", 0.9762, 0.012, 0.6376], ["O", 0.1392, 0.6528, 0.8881], ["O", 0.2094, 0.4179, 0.897], ["O", 0.7138, 0.1296, 0.3794], ["O", 0.2573, 0.6504, 0.7916], ["O", 0.1581, 0.7933, 0.5405], ["Ta", 0.9367, 0.831, 0.422], ["Hf", 0.3805, 0.0165, 0.6971], ["O", 0.0647, 0.632, 0.6659], ["O", 0.0049, 0.5045, 0.7755], ["Hf", 0.8692, 0.0845, 0.4024], ["O", 0.4423, 0.9709, 0.4247], ["Ta", 0.7225, 0.7225, 0.7648], ["O", 0.7889, 0.6496, 0.4016], ["O", 0.7616, 0.3054, 0.4609], ["O", 0.4003, 0.6707, 0.2636], ["O", 0.5329, 0.8327, 0.7527], ["Ta", 0.61, 0.1065, 0.4447], ["O", 0.7021, 0.9826, 0.5651], ["O", 0.4265, 0.2927, 0.7882], ["Ta", 0.0455, 0.1999, 0.6773], ["Hf", 0.0678, 0.9026, 0.5319], ["O", 0.2236, 0.0406, 0.7054], ["O", 0.2677, 0.2956, 0.4164], ["Ta", 0.668, 0.4196, 0.6482], ["O", 0.5514, 0.234, 0.4061], ["O", 0.7836, 0.6037, 0.7712], ["O", 0.4847, 0.5449, 0.5896], ["O", 0.7222, 0.1418, 0.2678], ["Ta", 0.8733, 0.8285, 0.6447], ["O", 0.2277, 0.3012, 0.7086], ["O", 0.5175, 0.9455, 0.3173], ["Hf", 0.7047, 0.3214, 0.5426], ["Hf", 0.9745, 0.3829, 0.4711], ["O", 0.9719, 0.7789, 0.5969], ["O", 0.7085, 0.9907, 0.8444], ["O", 0.8637, 0.0218, 0.3329], ["Hf", 0.8963, 0.079, 0.8075], ["O", 0.6796, 0.2524, 0.6264], ["O", 0.7239, 0.0283, 0.4654], ["Hf", 0.7771, 0.2332, 0.6963], ["O", 0.7319, 0.815, 0.6952], ["O", 0.4059, 0.9892, 0.6212], ["O", 0.5515, 0.4588, 0.3878], ["O", 0.3138, 0.3612, 0.3268], ["Hf", 0.6058, 0.6612, 0.4008], ["O", 0.6031, 0.7803, 0.3422], ["Ta", 0.411, 0.2712, 0.3652], ["Hf", 0.9545, 0.6161, 0.7373], ["O", 0.1895, 0.5543, 0.3397], ["Hf", 0.378, 0.1243, 0.842], ["Hf", 0.7383, 0.859, 0.5135], ["O", 0.8245, 0.4888, 0.5884], ["O", 0.5055, 0.3519, 0.6865], ["O", 0.654, 0.4393, 0.4904], ["O", 0.295, 0.8203, 0.7031], ["O", 0.4059, 0.6085, 0.3943], ["O", 0.3367, 0.2428, 0.8947], ["O", 0.2025, 0.6221, 0.5871], ["O", 0.7981, 0.4251, 0.7011], ["Hf", 0.5678, 0.6784, 0.6461], ["O", 0.5987, 0.6806, 0.8202], ["Hf", 0.2312, 0.6751, 0.501], ["O", 0.8845, 0.7776, 0.4946], ["Hf", 0.2339, 0.7976, 0.8363], ["O", 0.1867, 0.4969, 0.4605], ["O", 0.9598, 0.5723, 0.2883], ["O", 0.4413, 0.8337, 0.8475], ["Hf", 0.6945, 0.9601, 0.2919], ["Hf", 0.909, 0.1457, 0.5711], ["O", 0.0239, 0.0496, 0.4311], ["O", 0.5794, 0.1135, 0.7204], ["O", 0.9792, 0.1054, 0.8788], ["O", 0.3434, 0.4889, 0.7882], ["Hf", 0.2499, 0.9076, 0.3978], ["O", 0.0389, 0.801, 0.3682], ["O", 0.8647, 0.8803, 0.7959], ["Ta", 0.1676, 0.1994, 0.4768], ["O", 0.0206, 0.5423, 0.5155], ["O", 0.7237, 0.7797, 0.5913], ["O", 0.9259, 0.9936, 0.5334], ["O", 0.5923, 0.6505, 0.4863], ["O", 0.5371, 0.586, 0.7202], ["Hf", 0.1619, 0.2436, 0.8659], ["O", 0.2882, 0.0968, 0.3869], ["O", 0.7754, 0.8597, 0.4262], ["O", 0.0845, 0.7853, 0.7856], ["O", 0.2549, 0.8041, 0.3348], ["Hf", 0.1432, 0.4526, 0.7631], ["Ta", 0.5214, 0.4748, 0.5279], ["O", 0.8652, 0.2823, 0.5425], ["Hf", 0.0187, 0.6268, 0.5871], ["Hf", 0.5779, 0.0297, 0.7969], ["O", 0.725, 0.6045, 0.6525], ["O", 0.4237, 0.8102, 0.5201], ["H", 0.3393, 0.397, 0.2916], ["H", 0.3254, 0.6353, 0.2393], ["H", 0.8694, 0.4946, 0.2892], ["H", 0.6161, 0.7694, 0.2258], ["H", 0.3944, 0.312, 0.9195], ["H", 0.18, 0.4831, 0.9014], ["H", 0.6869, 0.9484, 0.8785], ["H", 0.0993, 0.6613, 0.9203]]}, "definitions": "The barrier for holes is the channel's valence edge less the insulator's, and that for electrons is the insulator's conduction edge less the channel's. By our own rule, the glass's valence edge passes over one filled level for every 20 anions, which in oxides usually puts it 0.2 to 0.7 eV under the highest, and with nitrogen can put it further. Its conduction edge passes over up to as many empty levels that are spread over fewer than ten atoms.", "run_times": ["r²SCAN and HSE06 on the channel in our DFT code, 2 runs (3 to 12 atoms): 10 to 58 s each on 16 vCPUs (AMD EPYC).", "melt, quench and vibrations of the glass with PET-MAD, 6 runs (104 atoms): 1,465 to 3,469 s each on 4 vCPUs (AMD EPYC, Intel Xeon).", "r²SCAN relaxation of the glass in our DFT code, 6 runs (104 atoms): 164 to 480 s each on 16 vCPUs (AMD EPYC).", "levels of the glass in our DFT code, once with HSE06 and twice with dielectric-dependent PBE0, 6 runs (104 atoms): 425 to 805 s each on 16 vCPUs (AMD EPYC, Intel Xeon).", "melt and quench of the film with PET-MAD, 16 runs (138 atoms): 1,386 to 2,705 s each on 4 vCPUs (AMD EPYC, Intel Xeon).", "relaxation of the sheet on the film with PET-MAD and D3, 16 runs (174 atoms): 531 to 1,903 s each on 4 vCPUs (AMD EPYC).", "r²SCAN+rVV10 relaxation of the stack in our DFT code, 16 runs (174 atoms): 108 to 209 s each on 16 vCPUs (AMD EPYC, Intel Xeon)."]}